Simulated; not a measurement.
{"formula": "ZrPd2", "space_group": "I4/mmm", "property": "surface energy and work function", "of": {"face": "(0 0 1)", "termination": "Pd, with Zr at 1.41 Å beneath it as cut"}, "method": {"name": "r²SCAN on a slab", "program": "dft", "known_error": "In our r²SCAN tests, work functions were 0.2 eV too low on average and up to 0.7 (37 faces of 16 crystals), and five elements' mean surface energies within 21% of measurement; compounds' are untested."}, "notes": ["The surface stress is rough: in our test on one face of a metal, it went from 0.8 to 1.9 N/m with the mesh and the thickness.", "The cut breaks 33.7 Pd–Pd (2.87 Å) and 16.9 Zr–Pd (2.93 Å) bonds per nm², for the two new faces together.", "The slab is bare and stoichiometric. A learned potential (PET-OMat) chose its cut and starting positions, from which r²SCAN relaxed it. A reconstruction may have been missed, and no other thickness was tried."], "values": {"surface_energy_J_per_m2": 1.71, "work_function_eV": 4.49, "tensile_surface_stress_averaged_over_directions_N_per_m": 1.6, "outer_atoms_move_out_from_slab_middle_A": {"Pd": -0.03}}, "structure": {"cell": {"a": 3.443, "c": 8.688}, "sites": [["Zr", "2a", 0, 0, 0], ["Pd", "4e", 0, 0, 0.3376]], "relaxed_in": "r²SCAN", "starting_structure": "a calculated one from the Materials Project", "slab": {"atoms": 12, "thickness_A": 17.4, "surface_cell": {"a": 3.44, "b": 3.44, "gamma": 90.0}}}, "ground_state": {"method": "r²SCAN", "program": "dft", "energy_above_hull_meV_per_atom": 12, "magnetic_order": "none"}, "run_times": {"this_property": ["The learned potential PET-OMat, first guess at the structure, which DFT may not use (3 atoms): 11 s on 4 vCPUs (AMD EPYC).", "The learned potential PET-OMat, screening and relaxations of candidate slabs, 3 runs (at most 112 atoms): from 16 s (1 face) to 61 s (12 faces) on 16 vCPUs, summing to 1.7 min.", "r²SCAN relaxation in a fixed cell, 3 runs (cell with vacuum, 4 steps): from 13 s (18 atoms, 64 k-points) to 23 s (15 atoms, 121 k-points) on 16 vCPUs (AMD EPYC), summing to 49 s.", "r²SCAN single point, 2 runs (cell with vacuum): 25 s (18 atoms, 144 k-points) and 25 s (15 atoms, 256 k-points) on 16 vCPUs (AMD EPYC).", "r²SCAN single point, 4 runs: from 30 s (3 atoms, 3,840 k-points) to 44 s (3 atoms, 5,376 k-points) on 4 vCPUs (AMD EPYC), summing to 2.4 min.", "Together these used 64 vCPU-minutes.", "These runs were for 3 cuts of its faces together."]}}